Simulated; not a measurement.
{"formula": "Na3CrH7", "space_group": "Cm", "property": "relaxed structure and formation energy", "method": {"name": "r²SCAN", "program": "dft", "known_error": "On compounds other than oxides and halides in our tests, it missed measured formation enthalpies by 0.06 eV per atom and volumes by 1.6% on average. Its competing phases and elements may have used any of our builds. Put on one zero, their energies agreed within 0.13 meV per atom in nine of ten, but about one magnetic run in fifty ended in another state."}, "notes": ["A learned potential took the relaxation's first steps, and DFT finished it. No distortion of lower symmetry was looked for, except any that an order of spins or orbitals brings, so the crystal may be unstable against one.", "The hull is built from a list of measured and predicted phases of these elements, in the same method. Most of those were relaxed by a learned potential and then loosely by DFT, which in a few left the potential's cell as it was.", "In our tests the cohesive energies of 22 transition metals missed by 0.4 eV per atom on average, and a compound carries its elements' errors in proportion.", "The formation energy leaves out zero-point energy, which matters with so much hydrogen.", "A label such as Na1 counts that element's sites, in the structure's order.", "The formation energy is relative to bcc Na, antiferromagnetic bcc Cr and H₂ molecules.", "Its gap is called direct or indirect in the zone of the magnetic cell, which is twice as large as the crystal's primitive cell and folds its bands.", "r²SCAN can choose the wrong magnetic order, or give one to a crystal that really has none."], "caution": "Some of these results are doubtful; see the notes after them.", "structure": {"cell": {"a": 7.519, "b": 7.734, "c": 5.337, "beta": 133.93}, "sites": [["Na", "2a", 0, 0, 0], ["Na", "4b", 0.0214, 0.2566, 0.5096], ["Cr", "2a", 0.5173, 0, 0.9888], ["H", "2a", 0.259, 0, 0.9118], ["H", "2a", 0.3348, 0, 0.5474], ["H", "2a", 0.7008, 0, 0.4322], ["H", "4b", 0.2159, 0.3818, 0.0313], ["H", "4b", 0.4514, 0.2071, 0.9722]], "relaxed_in": "r²SCAN", "before_relaxation": {"source": "a calculated one from the Alexandria database", "space_group": "Cm", "cell": {"a": 7.501, "b": 7.707, "c": 5.335, "beta": 133.82}, "sites": [["Na", "2a", 0, 0, 0], ["Na", "4b", 0.0193, 0.2559, 0.508], ["Cr", "2a", 0.5156, 0, 0.9886], ["H", "2a", 0.255, 0, 0.9078], ["H", "2a", 0.334, 0, 0.5476], ["H", "2a", 0.6998, 0, 0.4319], ["H", "4b", 0.2146, 0.3805, 0.0292], ["H", "4b", 0.4492, 0.2082, 0.9725]]}}, "values": {"formation_energy_eV_per_atom": -0.205, "energy_above_hull_meV_per_atom": 34, "cohesive_energy_eV_per_atom": 2.3, "band_gap_eV": 2.9, "gap_is_direct": false, "least_direct_gap_eV": 2.96, "density_g_per_cm3": 1.9, "volume_Å3_per_atom": 10.16, "magnetic_order": "antiferromagnetic", "kind_of_order_is_decided_in_this_method": true, "net_moment_μB_per_formula_unit": 0.0, "dimensions_of_bonding": 3, "is_polar": true, "nearest_neighbours_Å": {"Cr–H": 1.63, "Na–H": 2.16}, "neighbours": {"Na1": "7 H at 2.16 to 2.43 Å", "Na2": "7 H at 2.19 to 2.55 Å", "Cr": "7 H at 1.63 to 1.72 Å [CrH₇ pentagonal bipyramid]", "H1, H4 and H5": "1 Cr at 1.63 to 1.68 Å and 3 Na at 2.19 to 2.55 Å", "H2 and H3": "1 Cr at 1.72 Å and 3 Na (1 at 2.16 to 2.19 and 2 at 2.44 to 2.51 Å)"}, "shortest_distances_of_other_pairs_Å": {"Na–Cr": 3.19, "Na–Na": 3.21}, "lowest_mixture_of_other_formulas": [{"formula": "Na3CrH6", "space_group": "Pnma", "share_of_atoms": 0.909, "formation_energy_eV_per_atom": -0.263, "structure_is_by_analogy": true}, {"formula": "H2", "share_of_atoms": 0.091}], "energy_above_that_mixture_meV_per_atom": 34}, "notes_on_the_results": {"notes": ["Through its 7 H, Na1 shares faces with 2 Na, edges with 2 Na and 1 Cr, and corners with 4 Na and 5 Cr. Through its 7 H, Na2 shares a face with 1 Na, edges with 4 Na and 3 Cr, and corners with 3 Na and 1 Cr. Through its 7 H, Cr shares edges with 7 Na, and corners with 7 Na.", "Another structure of this formula, one built by analogy with a form of Na₃RuH₇, in space group P4_2/mnm, lies 18 meV per atom below the crystal. That structure has a formation energy of −0.223 eV per atom and 10.9 Å³ per atom, and is listed with 44 atoms in its primitive cell. On its own mesh of k-points, that structure's gap is 3.0 eV in r²SCAN (a full calculation may find another magnetic order, and a gap that differs by about 1 eV).", "The relaxed crystal is itself among the listed phases, one from Alexandria.", "Without a U, the gap in r²SCAN of a compound with moments on an open d shell can be several times too narrow."]}, "run_times": {"relaxation_and_ground_state": ["The learned potential PET-OMat, first guess at the structure, which DFT may not use (11 atoms): 12 s on 4 vCPUs (AMD EPYC).", "r²SCAN single point, 11 runs: from 7 s (11 atoms, 75 k-points, light settings) to 19 s (11 atoms, 96 k-points, spin-polarised, light settings) on 4 vCPUs (Intel Xeon), summing to 2.4 min.", "r²SCAN single point, 5 runs (spin-polarised): from 10 s (22 atoms, 48 k-points, light settings) to 24 s (22 atoms, 180 k-points) on 16 vCPUs (Intel Xeon), summing to 71 s.", "r²SCAN relaxation (11 atoms, 75 k-points, spin-polarised, 5 steps): 7 s on 16 vCPUs (Intel Xeon).", "r²SCAN single point with band energies, 2 runs (22 atoms, 180 k-points, spin-polarised): 18 s (bands at 25 k-points) and 32 s (bands at 101 k-points) on 16 vCPUs (Intel Xeon).", "Together these used 45 vCPU-minutes."]}}